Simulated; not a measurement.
{"formula": "Mg3Pd2Zn7", "space_group": "R-3m", "property": "Bader charges", "method": {"name": "r²SCAN, with Bader's analysis of the density", "program": "our DFT code", "known_error": "In our tests on over 100 crystals, our DFT code's and VASP's mean charges of an element differed by 0.01 e in the median, and by about 0.3 e at most, in perchlorates, where our DFT code's match a calculation with all the electrons."}, "notes": ["Sites are numbered by element in the order of the structure's list, and are given only where an element's atoms differ by 0.05 e or more.", "A Bader charge is not an oxidation state: in a salt it's usually smaller, and in an alloy it also counts how the atoms share the space.", "Our own script averages the atoms' charges, and gives any maximum of the density on a bond between two like atoms of a non-metal or metalloid to those atoms.", "Electrons between the atoms, as in an electride, count as an atom's unless the density has a maximum there."], "values": {"mean_charges_e": {"Mg": 1.55, "Pd": -0.91, "Zn": -0.4}, "charges_of_unlike_sites_e": {"Mg1": 1.61, "Mg2": 1.52, "Zn1": -0.92, "Zn2": -0.31}, "mean_basin_volumes_Å3": {"Mg": 7.0, "Pd": 21.2, "Zn": 18.4}}, "structure": {"cell": {"a": 5.103, "c": 25.586}, "sites": [["Mg", "3a", 0, 0, 0], ["Mg", "6c", 0, 0, 0.1461], ["Pd", "6c", 0, 0, 0.3335], ["Zn", "3b", 0, 0, 0.5], ["Zn", "18h", 0.1654, 0.8346, 0.25]], "relaxed_in": "r²SCAN", "starting_structure": "a calculated one from the Alexandria database"}, "ground_state": {"method": "r²SCAN", "program": "our DFT code", "energy_above_hull_meV_per_atom": 81, "magnetic_order": "none"}, "run_times": {"this_property": ["Our DFT code, r²SCAN single point with Bader charges (12 atoms, 500 k-points): 26 s on 4 vCPUs (AMD EPYC)."]}}